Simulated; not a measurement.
{"formula": "Bi2MoO6", "space_group": "P2_1/c", "property": "relaxed structure and ground state", "method": {"name": "LDA", "program": "dft", "in_general": "The crystal is relaxed with density functional theory in a plane-wave PAW code, using LDA, the local density approximation, with spin. DFT starts from a learned potential's guess (PET-MAD or PET-OMat) where that lies near the starting structure, and from the starting structure too where the guess goes far. A few collinear magnetic orders are tried wherever a moment survives, and the relaxation keeps the starting symmetry unless such an order lowers it. All this is at 0 K, for perfectly ordered crystals, without zero-point energy, spin–orbit coupling, a Hubbard U or long-range dispersion forces.", "caveats": ["Spin–orbit coupling, which is left out, may narrow this gap. In our tests on 266 insulators with bismuth, pooled over methods from PBE and r²SCAN to hybrids and G₀W₀, it took 0.45 eV off the gap in the median, and up to 1.7.", "Its PAW files were made for PBE, and in tests two programs' LDA formation energies typically differed by 0.01 eV per atom, and by 0.02 in oxides."]}, "structure": {"cell": {"a": 16.858, "b": 22.114, "c": 5.486, "beta": 90.34}, "sites": [["Bi", "4e", 0.0751, 0.192, 0.0185], ["Bi", "4e", 0.0875, 0.691, 0.043], ["Bi", "4e", 0.0899, 0.5671, 0.4919], ["Bi", "4e", 0.2436, 0.5682, 0.9938], ["Bi", "4e", 0.2437, 0.1938, 0.5037], ["Bi", "4e", 0.2435, 0.688, 0.5338], ["Bi", "4e", 0.4097, 0.6943, 0.9826], ["Bi", "4e", 0.4157, 0.0643, 0.5053], ["Mo", "4e", 0.0853, 0.0659, 0.5018], ["Mo", "4e", 0.2675, 0.0635, 0.0006], ["Mo", "4e", 0.4144, 0.181, 0.0206], ["Mo", "4e", 0.4197, 0.5544, 0.5085], ["O", "4e", 0.0163, 0.0962, 0.7086], ["O", "4e", 0.0109, 0.2528, 0.2618], ["O", "4e", 0.0329, 0.033, 0.2609], ["O", "4e", 0.0375, 0.6496, 0.3813], ["O", "4e", 0.1409, 0.008, 0.6418], ["O", "4e", 0.1407, 0.13, 0.3921], ["O", "4e", 0.1618, 0.6153, 0.7552], ["O", "4e", 0.1681, 0.7487, 0.2526], ["O", "4e", 0.1781, 0.6168, 0.2591], ["O", "4e", 0.1785, 0.249, 0.7545], ["O", "4e", 0.2033, 0.0129, 0.1413], ["O", "4e", 0.2076, 0.1169, 0.8567], ["O", "4e", 0.3057, 0.6475, 0.8818], ["O", "4e", 0.3185, 0.1044, 0.2444], ["O", "4e", 0.3214, 0.0228, 0.7662], ["O", "4e", 0.3393, 0.2281, 0.1415], ["O", "4e", 0.3496, 0.7385, 0.2695], ["O", "4e", 0.3542, 0.6026, 0.3597], ["O", "4e", 0.3643, 0.5087, 0.718], ["O", "4e", 0.3682, 0.1372, 0.7817], ["O", "4e", 0.4659, 0.1426, 0.2605], ["O", "4e", 0.4776, 0.5183, 0.2706], ["O", "4e", 0.4793, 0.601, 0.6954], ["O", "4e", 0.4847, 0.2266, 0.8805]], "relaxed_in": "LDA", "starting_structure": "a measured one from the Crystallography Open Database", "before_relaxation": {"space_group": "P2_1/c", "cell": {"a": 17.244, "b": 22.429, "c": 5.586, "beta": 90.49}, "sites": [["Bi", "4e", 0.0728, 0.1925, 0.0183], ["Bi", "4e", 0.0895, 0.6906, 0.0668], ["Bi", "4e", 0.0912, 0.5691, 0.4962], ["Bi", "4e", 0.2421, 0.5694, 0.9992], ["Bi", "4e", 0.2432, 0.1954, 0.4969], ["Bi", "4e", 0.2439, 0.6887, 0.563], ["Bi", "4e", 0.4067, 0.6938, 0.9903], ["Bi", "4e", 0.4111, 0.0641, 0.4994], ["Mo", "4e", 0.0837, 0.0686, 0.4985], ["Mo", "4e", 0.2672, 0.0616, 0.0025], ["Mo", "4e", 0.4161, 0.1829, 0.0125], ["Mo", "4e", 0.4179, 0.5567, 0.5033], ["O", "4e", 0.0128, 0.0942, 0.7], ["O", "4e", 0.0151, 0.2485, 0.276], ["O", "4e", 0.0359, 0.0424, 0.246], ["O", "4e", 0.0439, 0.6556, 0.411], ["O", "4e", 0.1361, 0.0092, 0.62], ["O", "4e", 0.1364, 0.134, 0.411], ["O", "4e", 0.1659, 0.6149, 0.749], ["O", "4e", 0.1684, 0.7495, 0.258], ["O", "4e", 0.172, 0.6158, 0.252], ["O", "4e", 0.1813, 0.2485, 0.748], ["O", "4e", 0.2039, 0.0088, 0.122], ["O", "4e", 0.2088, 0.1157, 0.871], ["O", "4e", 0.2982, 0.652, 0.904], ["O", "4e", 0.3129, 0.0991, 0.259], ["O", "4e", 0.3198, 0.0256, 0.76], ["O", "4e", 0.3415, 0.2281, 0.128], ["O", "4e", 0.3498, 0.7453, 0.253], ["O", "4e", 0.3515, 0.6045, 0.366], ["O", "4e", 0.3659, 0.5092, 0.709], ["O", "4e", 0.3733, 0.1375, 0.781], ["O", "4e", 0.4604, 0.1445, 0.253], ["O", "4e", 0.472, 0.5223, 0.269], ["O", "4e", 0.4753, 0.6016, 0.689], ["O", "4e", 0.4882, 0.2275, 0.883]]}}, "values": {"volume_Å3_per_atom": 14.2, "density_g_per_cm3": 7.92, "formation_energy_eV_per_atom": -1.88, "band_gap_eV": 1.95, "least_direct_gap_eV": 1.95, "magnetic_order": "none"}, "measured": ["The calculation began from the structure of COD 1525625 (Begue et al., Solid State Sciences, 2000)."], "notes_on_the_results": {"notes": ["Relaxed Bi₂MoO₆: space group P2_1/c, 144 atoms in the primitive cell, 14.20 Å³ per atom, 7.92 g/cm³", "Neighbours: Bi1 and Bi4 have 8 O (3 at 2.12 to 2.19 and 5 at 2.53 to 2.93 Å). Bi2 has 7 O at 2.19 to 2.66 Å [1 more O at 3.05 Å]. Bi3, Bi5 and Bi6 have 8 O at 2.11 to 2.87 Å. Bi7 has 7 O (3 at 2.11 to 2.14 and 4 at 2.60 to 2.85 Å) [BiO₃ trigonal pyramid; 1 more O at 3.05 Å]. Bi8 has 8 O at 2.33 to 2.57 Å. Mo1, Mo2, Mo3 and Mo4 have 4 O at 1.74 to 1.83 Å [MoO₄ tetrahedron, angles 105 to 122°]. O1, O6, O14, O15, O19, O20, O21 and O23 have 1 Mo at 1.76 to 1.83 Å and 2 Bi (1 at 2.32 to 2.54 and 1 at 2.70 to 2.89 Å). O2, O8 and O9 have 4 Bi at 2.12 to 2.66 Å. O3, O5, O11, O12, O16 and O24 have 1 Mo at 1.74 to 1.77 Å and 2 Bi at 2.48 to 2.93 Å. O4 and O13 have 3 Bi at 2.11 to 2.35 Å. O7 and O10 have 4 Bi (2 at 2.15 to 2.16 and 2 at 2.45 to 2.62 Å, the nearest two 119 to 121° apart). O17 has 4 Bi (2 at 2.12 to 2.14 and 2 at 2.56 to 2.74 Å, the nearest two 120° apart). O18 and O22 have 1 Mo at 1.74 to 1.82 Å and 2 Bi at 2.56 to 2.83 Å. The shortest Mo–Mo distance is 3.59 Å, Bi–Bi 3.66 Å and Bi–Mo 3.70 Å.", "Formation energy: −1.880 eV per atom, from rhombohedral Bi (space group R-3m), bcc Mo (space group Im-3m) and O₂ molecules.", "Magnetism: no moments survive from a start with parallel spins.", "Band gap (LDA): 1.95 eV, direct, at a point near k = (0.08, 0.04, 0.48). The conduction bands are as low at the zone-boundary point k = (0, 0.5, 0.5), to within 0.01 eV. Spin–orbit coupling, which is left out, may narrow this gap. In our tests on 266 insulators with bismuth, pooled over methods from PBE and r²SCAN to hybrids and G₀W₀, it took 0.45 eV off the gap in the median, and up to 1.7. Here k is in the reciprocal axes of the conventional cell."]}, "run_times": {"this_calculation": ["The learned potential PET-MAD, first guess at the structure, which DFT may not use (144 atoms): 48 s on 4 vCPUs (AMD EPYC).", "LDA single point, 2 runs (144 atoms): 77 s (6 k-points, spin-polarised) and 91 s (24 k-points) on 16 vCPUs (Intel Xeon).", "LDA relaxation (144 atoms, 6 k-points, 14 steps): 2.6 min on 16 vCPUs (AMD EPYC).", "LDA single point with band energies, 5 runs (144 atoms, 6 k-points): from 1.9 min (bands at 26 k-points) to 10 min (bands at 49 k-points) on 16 vCPUs, summing to 21 min.", "Together these used 7.2 vCPU-hours."]}}